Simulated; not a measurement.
{"formula": "Cu2InIrO6", "space_group": "C2/c", "property": "magnetic moments under pressure", "method": {"name": "r²SCAN, from cells of slightly less and more volume with the shape and atoms relaxed, at 0 K", "program": "dft", "known_error": "In our tests of r²SCAN on three strongly magnetic metals, the net moment's fall with pressure was within 12% of the measured one in two of them, but three times too small in YFe₂, and in 29 crystals whose d ln m/d ln V was 1 or more, another meta-GGA found no magnetic order in half, and typically differed by a factor of two in the rest."}, "notes": ["The values leave out spin–orbit coupling.", "The remaining notes are on the crystal's structure and ground state.", "r²SCAN binds monovalent Cu in oxides too weakly against divalent Cu and the metal, by about 0.1 eV for each Cu atom in our test against measurement. So it makes Cu₂O unstable against CuO and Cu, though the real one is stable.", "Without a U, r²SCAN can turn an insulating oxide or halide with moments into a metal.", "r²SCAN can give a metal moments that are too large, or that the real one lacks, and can choose the wrong order."], "caution": "Some of these results are doubtful; see the notes after them.", "values": {"log_moment_slope_with_log_volume": 2.22, "hydrostatic_bulk_modulus_GPa": 145}, "structure": {"cell": {"a": 9.578, "b": 9.077, "c": 5.435, "beta": 96.88}, "sites": [["Cu", "8f", 0.1776, 0.0938, 0.3018], ["In", "4e", 0, 0.4103, 0.25], ["Ir", "4e", 0, 0.7748, 0.25], ["O", "8f", 0.109, 0.2407, 0.0726], ["O", "8f", 0.1111, 0.3969, 0.6214], ["O", "8f", 0.1242, 0.0862, 0.6368]], "relaxed_in": "r²SCAN", "starting_structure": "a calculated one from the Alexandria database"}, "ground_state": {"method": "r²SCAN", "program": "dft", "energy_above_hull_meV_per_atom": 117, "magnetic_order": "antiferromagnetic"}, "notes_on_the_results": {"notes": ["With 2% less and more volume (steps of 0.02 in ln V), and the shape and atoms relaxed, in the same magnetic order, the pressure changes by +3.02 and −2.79 GPa, which is a bulk modulus of 145 GPa. Each 1% of volume changes a by 0.61%, b by 0.25% and c by 0.15%, and the angles too.", "The integral of the spin density's size, which is 0.18 μB per atom, changes by −4.80% when squeezed and by +4.06% when stretched, so d ln m/d ln V is 2.22.", "Its elastic constants didn't settle whether the structure is mechanically stable, and these results are for it with its symmetry kept."]}, "run_times": {"this_property": ["r²SCAN relaxation in a fixed cell, 7 runs (20 atoms, 405 k-points, spin-polarised): from 97 s (4 steps) to 4.9 min (5 steps) on 16 vCPUs, summing to 19 min."]}}